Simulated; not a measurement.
{"about": "The threshold displacement energy is the least kinetic energy that one atom of a crystal has to be given for a defect to be left behind. It decides which ions and electrons damage the crystal in plasma etching, ion implantation and electron microscopy, and it depends strongly on the direction of the kick.", "case": "Sb, bonded to 4 Al, in AlSb (zinc blende structure), kicked in one direction (about 3° off [−1 −1 −1], 3° from pointing at a bonded neighbour)", "series": ["Displacing Sb, bonded to 4 Al, in AlSb (zinc blende structure), as the kick's direction (indexed in cubic axes) changes", "Displacing an atom X, bonded to 4 A, in crystals AX of the zinc blende structure, with the kick's direction fixed (about 3° off [−1 −1 −1], 3° from pointing at a bonded neighbour), as the crystal changes"], "method": "Born–Oppenheimer molecular dynamics in r²SCAN, in VASP (plane waves to 300 eV, the PAW files Al, Sb, one mean-value k-point, no spin, and Gaussian smearing of 0.1 eV), in a cell of 144 atoms at the lattice constants of r²SCAN. One atom of the relaxed crystal is given the kick, and our own velocity Verlet integrator moves the atoms on VASP's forces. Friction on the half of the atoms that lie farthest from the kick stands in for the rest of the crystal. A trajectory ends once every atom is back on a site of its own element, though not necessarily its first one, or once the damage has stopped changing. What is left is then relaxed, and counts as damage if an atom is still out of place and the cell lies over 0.5 eV above the perfect one. The kick is raised in strides of 20%, or more while no atom gets far, and the first stride that leaves damage is halved. Where an atom first went over 1.8 bonds and came back, at under two thirds of the threshold, the kicks 9.5% on either side are tried too.", "limits": "The nuclei are classical and start at rest, with no thermal or zero-point motion, which would blur the threshold. The electrons stay in their lowest state without spin, so excited states and doping play no part. The cell as a whole is neutral, though a vacancy and an interstitial in it can take opposite charges. Damage counts as lasting if it's still there at the end, however small the barrier to its healing, so much of it may not survive at room temperature. A stronger kick doesn't always leave more damage, and a narrow window of damage can be missed between the kicks that were tried, or below them.", "tests_of_the_method": "The cell's size, the friction and the rules for ending a trajectory were tested without DFT, on 180 thresholds in eight classical models of Si, diamond, SiC, GaN, CdTe, quartz and MgO, against longer runs in cells of about 4,000 atoms with no friction, and with the damage relaxed in both. Of the thresholds for any damage, 60% were the same and 86% within 20%, but 8% differed by over a factor of 1.5, and those for a vacancy and an interstitial did about as well. In the same models a search in steps of 9.5% found a lower window of damage in a tenth of the cases, a median 30% lower. The PAW files' errors at short range are from two free atoms' energy in r²SCAN, in VASP at 400 eV, less that with all electrons, in PySCF. Of 24 relaxed vacancy–interstitial pairs that were drawn at random (in Al2O3, AlN, GaAs, Ge, MgO, Si3N4, SiC, SiGe, SiO2), and run for 0.5 ps at about 250 K, 24 lasted. ", "lab_check": "In tetrahedral semiconductors this method passed its check against measurements. It sets r²SCAN's least threshold for a vacancy and an interstitial, over 10 to 16 directions, against one study's least threshold for each atom, as measured by irradiation with electrons: Si in Si, 10.4 against 12.9 eV (−19%, Loferski and Rappaport, Phys. Rev. 111, 432 (1958)); Ge in Ge, 9.52 against 14.5 eV (−34%, Loferski and Rappaport, Phys. Rev. 111, 432 (1958)); C in diamond, 31.1 against 35 eV (−11%, Phys. Rev. B 14, 3690 (1976)); C in SiC (3C), 18 against 21 eV (−14%, Limoge, C. R. Physique 9, 370 (2008)); As in GaAs, 10.4 against 10 eV (+4%, Barry et al., IEEE Trans. Nucl. Sci. 37, 1726 (1990)); P in InP, 10.4 against 8 eV (+30%, Massarani and Bourgoin, Phys. Rev. B 34, 2470 (1986)); Ga in GaN, 23.7 against 19 eV (+25%, IEEE Trans. Nucl. Sci. (2002)). The median error is 19%, against a pass mark of 25%. Of the 13 pairs whose measured values differ by a factor of 1.5 or more, 11 are in the right order, against a mark of 80%, and the error in their log ratios is 32% of those ratios' size, against a mark of 50%. Our rule for an empty site was changed after InP's first results had been seen. That is 7 of the 14 atoms that were planned, and the rest were left out for their cost and their little use in chips. Indium in InP wasn't among them, as its two measurements disagree (3 to 4 eV, and 6.7), but our 10.4 eV is at least 55% over both, and with 6.7 the pairs' order would just miss its mark. Our damage may be among any element and has to last only a picosecond or less, whereas a measurement is put down to one element, and sees only defects that last far longer.", "crystal_in_r²SCAN": {"name": "AlSb (zinc blende structure)", "axes_in_which_directions_are_indexed_Å": {"a": [6.181, 0.0, 0.0], "b": [0.0, 6.181, 0.0], "c": [0.0, 0.0, 6.181]}, "volume_per_atom_Å³": 29.52, "masses_Da": {"Al": 26.98, "Sb": 121.76}, "shortest_distance_between_the_supercell's_images_Å": 18.0, "the_struck_atom's_bonds_Å": {"Al": [2.68, 2.68, 2.68, 2.68]}, "the_struck_atom's_Bader_charge": -1.7, "mean_Bader_charges": {"Al": 1.7, "Sb": -1.7}}, "direction": {"name": "about 3° off [−1 −1 −1], 3° from pointing at a bonded neighbour", "unit_vector": [-0.535, -0.607, -0.587], "atoms_near_its_line": [{"element": "Al", "ahead_Å": 2.67, "aside_Å": 0.14}, {"element": "Sb", "ahead_Å": 3.47, "aside_Å": 2.66}, {"element": "Sb", "ahead_Å": 3.53, "aside_Å": 2.58}, {"element": "Sb", "ahead_Å": 3.69, "aside_Å": 2.34}]}, "threshold_displacement_energy_in_r²SCAN": {"for_any_lasting_damage": {"eV": 10.4, "between_eV": [9.95, 10.9]}, "for_a_vacancy_and_an_interstitial": {"eV": 10.4, "between_eV": [9.95, 10.9]}, "about": "Each is the middle of the two kicks that it lies between. The second needs an empty site: one that is left over when as many sites as possible are each given an atom of their own, within 0.8 of their shortest bond, or 0.65 for an atom of another element that has a nearer site. The second is usually sought up to three times the first, or 153 eV. The first also counts switched bonds and swapped atoms, if they cost over 0.5 eV. Either counts damage among any of the crystal's elements, and not only the struck one."}, "kicks_tried_in_r²SCAN": [{"kick_eV": 6.91, "outcome": "no damage: the crystal healed", "farthest_move_of_the_struck_atom_Å": 1.89, "most_kinetic_energy_of_another_atom_eV": 2.7, "fs": 607, "steps": 145, "drift_in_energy_as_percent_of_the_kick": 0.7}, {"kick_eV": 8.29, "outcome": "no damage: the crystal healed", "farthest_move_of_the_struck_atom_Å": 2.13, "most_kinetic_energy_of_another_atom_eV": 3.4, "fs": 634, "steps": 156, "drift_in_energy_as_percent_of_the_kick": 0.7}, {"kick_eV": 9.09, "outcome": "no damage: the crystal healed", "farthest_move_of_the_struck_atom_Å": 1.7, "most_kinetic_energy_of_another_atom_eV": 3.8, "fs": 369, "steps": 94, "drift_in_energy_as_percent_of_the_kick": -0.1}, {"kick_eV": 9.95, "outcome": "no damage: the crystal healed", "farthest_move_of_the_struck_atom_Å": 1.82, "most_kinetic_energy_of_another_atom_eV": 4.2, "fs": 919, "steps": 214, "drift_in_energy_as_percent_of_the_kick": -0.1}, {"kick_eV": 10.9, "outcome": "damage (empty sites: 1 Al; atoms between sites or sharing one: 1 Al)", "farthest_move_of_the_struck_atom_Å": 1.96, "most_kinetic_energy_of_another_atom_eV": 4.7, "stored_energy_eV": 4.63, "fs": 808, "steps": 190, "drift_in_energy_as_percent_of_the_kick": 0.0}, {"kick_eV": 11.9, "outcome": "no damage: the crystal healed", "farthest_move_of_the_struck_atom_Å": 2.14, "most_kinetic_energy_of_another_atom_eV": 5.2, "fs": 750, "steps": 188, "drift_in_energy_as_percent_of_the_kick": 0.2}, {"kick_eV": 14.3, "outcome": "no damage: the crystal healed", "farthest_move_of_the_struck_atom_Å": 2.67, "most_kinetic_energy_of_another_atom_eV": 6.5, "fs": 611, "steps": 178, "drift_in_energy_as_percent_of_the_kick": 0.3}, {"kick_eV": 17.2, "outcome": "no damage: the crystal healed", "farthest_move_of_the_struck_atom_Å": 3.33, "most_kinetic_energy_of_another_atom_eV": 8.0, "fs": 629, "steps": 177, "drift_in_energy_as_percent_of_the_kick": 0.0}, {"kick_eV": 20.6, "outcome": "no damage: the crystal healed", "farthest_move_of_the_struck_atom_Å": 3.8, "most_kinetic_energy_of_another_atom_eV": 9.9, "fs": 798, "steps": 246, "drift_in_energy_as_percent_of_the_kick": -0.1}, {"kick_eV": 22.6, "outcome": "damage (empty sites: 1 Al; atoms between sites or sharing one: 1 Al)", "farthest_move_of_the_struck_atom_Å": 4.0, "most_kinetic_energy_of_another_atom_eV": 11.1, "stored_energy_eV": 4.64, "fs": 1277, "steps": 350, "drift_in_energy_as_percent_of_the_kick": 0.0}, {"kick_eV": 24.8, "outcome": "counted as a vacancy and an interstitial: a chain of replacements ran 18.0 Å, right across the periodic cell, and its last atom filled the image of its own vacancy, which in a large crystal wouldn't be there", "farthest_move_of_the_struck_atom_Å": 4.18, "most_kinetic_energy_of_another_atom_eV": 12.5, "fs": 1730, "steps": 438, "drift_in_energy_as_percent_of_the_kick": -0.4}], "course_of_the_weakest_damaging_kick_in_r²SCAN": {"kick_eV": 10.9, "columns": ["fs", "the struck atom's distance from its site, Å", "its kinetic energy, eV", "the cell's potential energy, eV"], "rows": [[7.93, 0.33, 10.26, 0.62], [10.72, 0.44, 9.65, 1.17], [16.61, 0.66, 7.69, 2.58], [23.36, 0.87, 5.12, 3.33], [34.66, 1.14, 2.59, 3.32], [50.39, 1.41, 1.3, 4.47], [76.98, 1.7, 0.4, 6.78], [113.46, 1.9, 0.09, 8.58], [170.18, 1.93, 0.04, 9.02], [257.84, 1.52, 0.15, 8.6], [384.45, 0.07, 1.23, 6.46], [574.37, 1.45, 0.01, 7.56]], "highest_potential_energy": {"eV": 9.06, "as_percent_of_the_kick": 83, "fs": 175.1, "the_struck_atom's_distance_from_its_site_Å": 1.91}, "most_kinetic_energy_of_another_atom": {"element": "Al", "eV": 4.7, "fs": 38.6}, "closest_approaches_Å": {"Al–Al": 2.68, "Al–Sb": 2.1, "Sb–Sb": 2.99}, "error_of_the_PAW_files_for_two_free_atoms_that_close_as_percent_of_the_kick": {"Al–Sb": 0.3}}, "what_it_leaves_in_r²SCAN": {"kick_eV": 10.9, "the_struck_atom_ends": "on its own site, 0.3 Å from its start", "empty_sites": [{"element": "Al", "from_the_struck_atom's_site_Å": 2.68}], "atoms_out_of_place": 1, "those_atoms": [{"atom": "another Al (number 0)", "moved_Å": 5.23, "nearest_site": "Sb", "from_that_site_Å": 2.64, "from_the_nearest_empty_site_or_its_periodic_image_Å": 5.23, "neighbours_Å": [["Sb", 2.7], ["Sb", 2.7], ["Sb", 2.7], ["Sb", 2.75]]}], "atoms_that_took_a_like_atom's_site": 0, "stored_energy_eV": 4.63, "stored_as_percent_of_the_kick": 43}, "energies_by_method": {"about": "Single points in VASP, without spin, on the r²SCAN structures from the kick of 10.9 eV, each less the perfect cell's energy in the same method. They show how far the methods agree on the energies behind the threshold, and aren't thresholds themselves.", "potential_energy_of_its_highest_frame": {"r²SCAN": {"eV": 9.06}, "PBEsol": {"eV": 7.43, "percent_over_r²SCAN": -18.0}, "RPBE": {"eV": 7.65, "percent_over_r²SCAN": -15.6}, "HSE06": {"eV": 9.55, "percent_over_r²SCAN": 5.4}, "with_other_settings": {"r²SCAN on four k-points": {"eV": 9.07, "percent_over_r²SCAN": 0.1}}, "the_methods_agree_on_its_sign": true}, "energy_stored_in_the_relaxed_damage": {"r²SCAN": {"eV": 4.63}, "PBEsol": {"eV": 3.81, "percent_over_r²SCAN": -17.8}, "RPBE": {"eV": 3.88, "percent_over_r²SCAN": -16.4}, "HSE06": {"eV": 4.92, "percent_over_r²SCAN": 6.3}, "with_other_settings": {"r²SCAN on four k-points": {"eV": 4.65, "percent_over_r²SCAN": 0.4}}, "the_methods_agree_on_its_sign": true}, "spin": "In r²SCAN, a start from parallel moments on the atoms around the damage finds no lower state with spin."}, "projectiles_from_r²SCAN's_threshold_for_any_damage": {"about": "The least energy with which each could hand a free atom of this element 10.4 eV, in one head-on collision. These aren't a real ion's thresholds: it loses energy on its way in and pushes on several atoms at once, but in a compound can hand on more by way of another element's atom.", "ions_eV": {"H": 319.0, "He": 84.4, "B": 34.7, "F": 22.3, "Ar": 14.0, "As": 11.0, "Xe": 10.4}, "electron_keV": 411.0}, "structures": {"about": "Lengths are in Å, positions are Cartesian, and atoms are counted from 0.", "primitive_cell": {"symbols": ["Al", "Sb"], "cell": [[0.0, 3.0907, 3.0907], [3.0907, 0.0, 3.0907], [3.0907, 3.0907, 0.0]], "positions": [[0.0, 0.0, 0.0], [1.5453, 1.5453, 1.5453]]}, "struck_atom_of_the_primitive_cell": 1, "supercell_in_primitive_vectors": [[-5, 2, 2], [-2, 5, -1], [2, 1, -5]], "struck_atom_of_the_supercell": {"number": 1, "starts_at": [16.999, -10.817, -1.545]}, "supercell_after_the_kick_of_10.9_eV": {"symbols": ["Al", "Sb", "Al", "Sb", "Al", "Sb", "Al", "Sb", "Al", "Sb", "Al", "Sb", "Al", "Sb", "Al", "Sb", "Al", "Sb", "Al", "Sb", "Al", "Sb", "Al", "Sb", "Al", "Sb", "Al", "Sb", "Al", "Sb", "Al", "Sb", "Al", "Sb", "Al", "Sb", "Al", "Sb", "Al", "Sb", "Al", "Sb", "Al", "Sb", "Al", "Sb", "Al", "Sb", "Al", "Sb", "Al", "Sb", "Al", "Sb", "Al", "Sb", "Al", "Sb", "Al", "Sb", "Al", "Sb", "Al", "Sb", "Al", "Sb", "Al", "Sb", "Al", "Sb", "Al", "Sb", "Al", "Sb", "Al", "Sb", "Al", "Sb", "Al", "Sb", "Al", "Sb", "Al", "Sb", "Al", "Sb", "Al", "Sb", "Al", "Sb", "Al", "Sb", "Al", "Sb", "Al", "Sb", "Al", "Sb", "Al", "Sb", "Al", "Sb", "Al", "Sb", "Al", "Sb", "Al", "Sb", "Al", "Sb", "Al", "Sb", "Al", "Sb", "Al", "Sb", "Al", "Sb", "Al", "Sb", "Al", "Sb", "Al", "Sb", "Al", "Sb", "Al", "Sb", "Al", "Sb", "Al", "Sb", "Al", "Sb", "Al", "Sb", "Al", "Sb", "Al", "Sb", "Al", "Sb", "Al", "Sb"], "cell": [[12.3627, -9.272, -9.272], [12.3627, -9.272, 9.272], [-12.3627, -9.272, 9.272]], "positions": [[12.43, -15.38, -6.11], [16.85, -10.97, -1.7], [15.36, -15.37, -0.06], [17.0, -13.9, 1.51], [15.44, -18.53, 3.09], [17.0, -16.99, 4.63], [18.52, -15.43, 3.07], [20.09, -13.91, 4.64], [15.45, -21.63, 6.18], [17.0, -20.09, 7.72], [9.27, -9.23, -6.18], [10.83, -7.73, -4.62], [9.21, -12.24, -2.97], [10.9, -10.8, -1.53], [12.45, -9.33, -3.19], [13.92, -7.77, -1.56], [9.27, -15.46, 0.04], [10.83, -13.9, 1.54], [12.45, -12.47, -0.06], [13.92, -10.83, 1.5], [9.24, -18.56, 3.12], [10.81, -17.01, 4.63], [12.35, -15.46, 3.09], [13.91, -13.91, 4.62], [15.46, -12.36, 3.06], [16.99, -10.82, 4.64], [9.23, -21.63, 6.19], [10.83, -20.09, 7.73], [12.36, -18.54, 6.17], [13.93, -17.01, 7.71], [15.46, -15.44, 6.17], [17.02, -13.92, 7.73], [9.24, -24.71, 9.25], [10.81, -23.19, 10.81], [6.18, -9.26, -3.08], [7.74, -7.73, -1.54], [3.08, -15.46, 0.02], [4.64, -13.92, 1.55], [6.18, -12.36, 0.01], [7.74, -10.82, 1.54], [9.3, -9.28, -0.01], [10.82, -7.73, 1.55], [3.0, -18.6, 3.18], [4.63, -17.04, 4.65], [6.16, -15.47, 3.12], [7.73, -13.91, 4.64], [9.28, -12.37, 3.09], [10.82, -10.82, 4.64], [12.38, -9.3, 3.06], [13.9, -7.73, 4.63], [6.11, -18.62, 6.26], [7.71, -16.99, 7.72], [9.27, -15.46, 6.18], [10.81, -13.89, 7.72], [12.38, -12.36, 6.17], [13.89, -10.8, 7.73], [6.11, -21.56, 9.2], [7.71, -20.1, 10.83], [9.19, -18.61, 9.21], [10.84, -16.97, 10.85], [0.0, -12.38, 0.01], [1.57, -10.83, 1.53], [3.11, -9.27, 0.0], [4.64, -7.73, 1.54], [6.21, -6.18, 0.02], [7.72, -4.62, 1.57], [-0.01, -15.46, 3.09], [1.55, -13.92, 4.64], [3.1, -12.38, 3.1], [4.65, -10.82, 4.63], [6.21, -9.26, 3.09], [7.72, -7.71, 4.65], [3.09, -15.49, 6.19], [4.63, -13.91, 7.73], [6.19, -12.37, 6.19], [7.72, -10.8, 7.72], [9.27, -9.26, 6.17], [10.8, -7.72, 7.73], [3.16, -18.62, 9.2], [4.61, -17.01, 10.81], [6.16, -15.46, 9.29], [7.71, -13.88, 10.81], [9.26, -12.34, 9.26], [10.8, -10.8, 10.81], [6.16, -18.53, 12.35], [7.71, -17.01, 13.93], [0.04, -6.14, -0.07], [1.6, -4.58, 1.54], [3.21, -2.97, -0.06], [4.66, -1.53, 1.63], [-3.09, -12.37, 3.08], [-1.56, -10.83, 4.66], [0.04, -9.34, 3.13], [1.59, -7.73, 4.69], [3.3, -6.1, 3.17], [4.45, -4.42, 4.85], [-3.08, -15.45, 6.18], [-1.54, -13.91, 7.73], [0.02, -12.38, 6.18], [1.53, -10.81, 7.74], [3.21, -9.33, 6.3], [4.66, -7.64, 7.74], [6.12, -6.09, 6.08], [7.69, -4.62, 7.73], [0.02, -15.48, 9.25], [1.54, -13.91, 10.81], [3.1, -12.37, 9.28], [4.63, -10.8, 10.82], [6.17, -9.24, 9.27], [7.71, -7.71, 10.82], [3.08, -15.46, 12.35], [4.62, -13.91, 13.91], [6.16, -12.35, 12.37], [7.73, -10.8, 13.9], [3.09, -18.53, 15.45], [4.63, -17.0, 17.01], [-0.01, 0.03, 0.02], [1.55, 1.54, 1.57], [-3.17, -6.14, 3.14], [-1.55, -4.58, 4.69], [0.07, -2.88, 3.16], [1.75, -1.73, 4.84], [-6.17, -12.35, 6.17], [-4.64, -10.82, 7.75], [-3.1, -9.28, 6.21], [-1.57, -7.74, 7.74], [0.07, -6.11, 6.4], [1.75, -4.43, 7.55], [-3.09, -12.37, 9.29], [-1.56, -10.81, 10.83], [-0.01, -9.26, 9.3], [1.55, -7.71, 10.81], [-3.09, -15.46, 12.36], [-1.56, -13.9, 13.92], [-0.01, -12.37, 12.36], [1.55, -10.82, 13.91], [-0.01, -15.45, 15.45], [1.55, -13.91, 17.0], [-6.2, -6.17, 6.19], [-4.64, -4.65, 7.74], [-6.19, -9.28, 9.3], [-4.65, -7.73, 10.84], [-6.24, -12.46, 12.45], [-4.68, -10.82, 13.93]]}}, "notes_on_the_results": {"doubts": ["The damage at 10.9 eV lies in a narrow window, since the next stronger kick that was tried, 11.9 eV, left none."]}, "run_times": ["r²SCAN relaxation of the crystal's own cell in VASP (2 atoms): 74 s on 16 vCPUs (Intel Xeon).", "r²SCAN relaxation in VASP (144 atoms): 1,142 s on 32 vCPUs (AMD EPYC).", "a leg of a r²SCAN trajectory in VASP, 29 runs (144 atoms): 248 to 3,740 s each on 32 vCPUs (AMD EPYC, Intel Xeon).", "r²SCAN relaxation after a trajectory, in VASP, 3 runs (144 atoms): 332 to 510 s each on 32 vCPUs (AMD EPYC, Intel Xeon).", "single points in VASP (r²SCAN, PBEsol, RPBE), 3 runs (144 atoms): 152 to 190 s each on 32 vCPUs (AMD EPYC, Intel Xeon).", "single point in VASP (r²SCAN), 4 runs (144 atoms): 249 to 338 s each on 32 vCPUs (AMD EPYC, Intel Xeon).", "single points in VASP (r²SCAN, HSE06), 3 runs (144 atoms): 1,514 to 2,236 s each on 32 vCPUs (AMD EPYC, Intel Xeon).", "r²SCAN single point in VASP, with Bader's charges by critic2 (144 atoms): 187 s on 32 vCPUs (AMD EPYC)."]}